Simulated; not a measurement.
{"material": "amorphous Al₇₈Ta₂₂ oxide", "family": "amorphous high-κ oxides", "design": {"base": "Al", "second": "Ta", "second_percent": 22, "third": null, "third_percent": 0, "fourth": null, "fourth_percent": 0, "nitrogen": 0}, "nominal_atomic_percent": {"Al": 28.68, "O": 63.24, "Ta": 8.09}, "method": "One cell of this glass, which learned potentials quenched from the melt and DFT then relaxed. One cell's values scatter about the glass's. Springs kept the hot anions from pairing. So fast a quench leaves more disorder than a real glass has, and the composition may really crystallise or unmix. VASP then calculated the cells in r²SCAN+rVV10 at one k-point, without spin. A cell counts as relaxed if no force is over 0.15 eV/Å. A learned potential proposes how the ions follow a strain or a field, and directions in which it slides are pinned. That can leave one cell's modulus a fifth too high. The moduli are Voigt's averages, an upper bound. Neighbours are counted within 1.32 times the cation's usual distance to its three nearest anions, and their means are over the cations. The mean bond length averages each kind of bond's median. The formation energy is from the elements' crystals and molecules, whose runs had their own cutoff and k-meshes, with no correction. The electrons' responses are plain r²SCAN's. The spectrum is of independent electrons on a finer mesh, with the empty bands raised by HSE06's shift. Tauc's line is fitted where α is 30,000 to 200,000 per cm, and no gap is given where it ends well below the cells' lowest transitions. The index is at 633 nm, from ε∞ in a finite field, with that spectrum's dispersion.", "check_against_measurements": {"summary": "Against measurements on dense films and bulk glasses of oxides and oxynitrides, this method's mean error, and its root-mean-square error in a change, were: density 1% low and 5% (45 cases); Young's modulus 18% low and 21% (29 cases); index 1% high and 3% (34 cases); dielectric constant κ 3% low and 37% (76 cases); Tauc gap 13% low and 23% (31 cases, and 1 with no value). Over amorphous materials of all sorts, they were 1% high and 2% for 50 bond lengths, and 1% high and 13% for 53 coordination numbers. No formation energy or thermal conductivity was compared.", "properties": {"density": {"bar": "met", "least_change_taken_as_resolved": "12%"}, "Young's modulus": {"bar": "missed, with an error in a change of 21% (23% among films), against a bar of 11% and 64% for predicting no change", "least_change_taken_as_resolved": "26%"}, "refractive index": {"bar": "missed, with an error in a change of 4.1% among films, against a bar of 3.5% and 19% for predicting no change", "least_change_taken_as_resolved": "7%"}, "dielectric constant κ": {"bar": "missed, with an error in a change of 37% (45% among films), against a bar of 15% and 90% for predicting no change", "least_change_taken_as_resolved": "57%"}, "Tauc gap": {"bar": "missed, with an error in a change of 23%, against a bar of 9% and 39% for predicting no change", "least_change_taken_as_resolved": "26%"}, "mean bond length": {"bar": "missed, with an error in a change of 2.7% among films, against a bar of 2% and 22% for predicting no change", "least_change_taken_as_resolved": "4%"}, "mean coordination number": {"bar": "missed, with an error in a change of 13% (15% among films), against a bar of 10% and 69% for predicting no change", "least_change_taken_as_resolved": "17%"}}}, "atoms_in_the_cell": {"Al": 28, "O": 62, "Ta": 8}, "density_g_per_cm3": 4.656, "youngs_modulus_gpa": 136.016, "mean_coordination": 5.0, "mean_bond_length_angstrom": 1.868, "formation_energy_ev_per_atom": -3.134, "static_dielectric_constant": 11.652, "refractive_index": 1.794, "tauc_gap_ev": 4.879, "bulk_modulus_gpa": 108.784, "shear_modulus_gpa": 52.654, "electronic_dielectric_constant": 3.14, "hse06_gap_between_levels_at_gamma_ev": 4.775, "failures": [], "structure_from_the_learned_potential": {"cubic_cell_side_angstrom": 10.44, "positions_angstrom": {"Al": [[1.717, 4.639, 2.331], [6.859, 5.313, 3.742], [5.151, 8.526, 0.29], [8.539, 9.275, 7.956], [10.347, 8.091, 10.084], [2.084, 2.324, 4.845], [0.849, 0.784, 7.286], [4.135, 3.764, 5.087], [7.673, 2.679, 3.155], [9.727, 5.154, 3.596], [6.373, 3.586, 7.459], [9.101, 0.49, 0.187], [2.443, 5.932, 4.596], [4.394, 6.516, 2.278], [0.212, 2.302, 2.091], [5.123, 3.832, 2.107], [1.199, 10.359, 4.019], [6.684, 3.109, 10.383], [5.291, 9.248, 7.804], [9.6, 8.609, 4.458], [2.641, 9.705, 9.744], [7.431, 7.713, 6.06], [8.383, 0.122, 3.11], [5.3, 6.236, 6.357], [1.781, 1.713, 10.245], [2.008, 3.853, 7.856], [8.59, 0.662, 5.812], [6.958, 1.131, 8.511]], "O": [[0.019, 3.989, 2.509], [6.017, 5.329, 7.7], [3.801, 7.787, 1.213], [8.496, 6.324, 2.956], [9.508, 2.207, 5.46], [2.938, 5.239, 8.707], [4.923, 3.996, 0.201], [8.178, 4.138, 3.936], [8.111, 3.927, 7.347], [1.801, 6.857, 5.996], [4.3, 2.191, 2.141], [2.469, 9.715, 2.725], [6.839, 9.81, 8.559], [8.993, 1.719, 2.48], [0.29, 7.625, 8.377], [3.997, 5.513, 5.516], [9.401, 9.535, 9.543], [5.624, 7.893, 6.768], [8.102, 8.76, 3.556], [5.363, 3.021, 6.189], [2.398, 4.108, 4.034], [5.039, 10.408, 3.854], [10.295, 7.859, 1.5], [5.32, 10.185, 0.972], [4.203, 9.121, 9.184], [5.761, 7.14, 9.723], [5.926, 5.723, 2.317], [7.507, 4.599, 9.911], [8.502, 9.88, 1.481], [7.837, 9.407, 6.115], [1.811, 5.887, 0.891], [2.533, 3.353, 6.289], [1.707, 0.369, 8.749], [6.707, 6.328, 5.194], [0.781, 8.589, 3.818], [5.553, 3.905, 3.884], [9.67, 0.078, 7.195], [4.814, 0.098, 6.716], [1.891, 3.216, 1.075], [9.352, 7.404, 5.666], [10.163, 5.012, 5.391], [2.577, 2.92, 9.247], [3.614, 4.908, 2.003], [1.594, 0.676, 5.656], [8.588, 7.125, 10.317], [0.462, 4.917, 7.763], [7.286, 1.182, 4.208], [3.828, 1.966, 4.69], [0.998, 6.113, 3.329], [6.743, 3.024, 1.708], [0.51, 2.507, 7.685], [2.895, 0.551, 0.503], [7.212, 1.403, 6.769], [8.074, 7.409, 7.772], [3.219, 7.086, 3.467], [5.965, 2.543, 8.816], [9.702, 10.392, 4.409], [6.479, 8.04, 1.446], [0.173, 1.383, 0.52], [7.912, 1.594, 9.937], [1.606, 8.565, 0.136], [1.267, 1.609, 3.36]], "Ta": [[1.78, 7.814, 2.103], [9.732, 3.588, 6.615], [8.236, 7.823, 1.775], [4.091, 0.401, 2.16], [7.216, 6.253, 9.16], [3.085, 4.498, 10.405], [5.442, 1.122, 5.332], [0.25, 6.596, 6.853]]}}, "structure_relaxed_by_dft": {"cubic_cell_side_angstrom": 10.445, "positions_angstrom": {"Al": [[1.723, 4.647, 2.346], [6.86, 5.31, 3.749], [5.162, 8.531, 0.284], [8.546, 9.279, 7.956], [10.353, 8.096, 10.09], [2.083, 2.319, 4.856], [0.844, 0.783, 7.292], [4.126, 3.77, 5.08], [7.693, 2.673, 3.149], [9.731, 5.159, 3.614], [6.36, 3.605, 7.463], [9.11, 0.492, 0.182], [2.438, 5.946, 4.61], [4.408, 6.52, 2.274], [0.232, 2.31, 2.083], [5.132, 3.83, 2.107], [1.212, 10.358, 4.017], [6.69, 3.107, 10.384], [5.291, 9.256, 7.807], [9.608, 8.609, 4.45], [2.644, 9.707, 9.745], [7.439, 7.713, 6.056], [8.397, 0.123, 3.106], [5.297, 6.246, 6.362], [1.779, 1.701, 10.232], [1.991, 3.86, 7.872], [8.595, 0.655, 5.805], [6.969, 1.139, 8.502]], "O": [[0.027, 3.991, 2.529], [6.012, 5.339, 7.705], [3.812, 7.792, 1.212], [8.506, 6.33, 2.972], [9.51, 2.205, 5.468], [2.936, 5.232, 8.718], [4.932, 3.979, 0.199], [8.182, 4.136, 3.936], [8.102, 3.916, 7.36], [1.793, 6.88, 6.003], [4.297, 2.204, 2.149], [2.479, 9.728, 2.73], [6.844, 9.823, 8.554], [9.017, 1.719, 2.478], [0.297, 7.627, 8.388], [3.99, 5.521, 5.525], [9.407, 9.541, 9.544], [5.636, 7.899, 6.776], [8.101, 8.765, 3.557], [5.35, 3.032, 6.195], [2.416, 4.12, 4.033], [5.042, 10.423, 3.862], [10.293, 7.856, 1.497], [5.329, 10.188, 0.987], [4.211, 9.131, 9.195], [5.771, 7.154, 9.708], [5.935, 5.719, 2.315], [7.514, 4.601, 9.925], [8.522, 9.884, 1.48], [7.843, 9.409, 6.113], [1.807, 5.917, 0.927], [2.493, 3.364, 6.292], [1.708, 0.363, 8.752], [6.703, 6.328, 5.198], [0.783, 8.588, 3.806], [5.549, 3.915, 3.887], [9.671, 0.078, 7.195], [4.808, 0.103, 6.725], [1.883, 3.228, 1.077], [9.35, 7.406, 5.653], [10.163, 5.022, 5.409], [2.573, 2.92, 9.252], [3.625, 4.91, 1.993], [1.59, 0.671, 5.663], [8.596, 7.136, 10.318], [0.452, 4.92, 7.776], [7.298, 1.183, 4.198], [3.824, 1.974, 4.695], [0.99, 6.113, 3.346], [6.752, 3.02, 1.707], [0.495, 2.498, 7.714], [2.898, 0.548, 0.499], [7.204, 1.393, 6.752], [8.097, 7.407, 7.767], [3.212, 7.076, 3.454], [5.974, 2.545, 8.812], [9.71, 10.393, 4.405], [6.489, 8.036, 1.42], [0.176, 1.387, 0.513], [7.919, 1.595, 9.937], [1.608, 8.571, 0.143], [1.275, 1.609, 3.364]], "Ta": [[1.777, 7.797, 2.094], [9.733, 3.578, 6.631], [8.245, 7.831, 1.782], [4.09, 0.408, 2.164], [7.23, 6.255, 9.161], [3.091, 4.492, 10.423], [5.454, 1.132, 5.347], [0.237, 6.599, 6.858]]}}, "run_times": ["melt and quench on the learned potential PET-MAD-S 1.6 (with VASP's single points, to correct its pressure), 6 runs (98 to 103 atoms): 3,354 to 8,320 s each on 4 vCPUs (AMD EPYC, Intel Xeon).", "r²SCAN+rVV10 relaxation in VASP, 6 runs (98 to 103 atoms): 235 to 746 s each on 16 vCPUs (AMD EPYC, Intel Xeon).", "r²SCAN response to a field in VASP, 4 runs (98 atoms): 525 to 1,123 s each on 16 vCPUs (AMD EPYC, Intel Xeon).", "r²SCAN+rVV10 force constants in VASP, 4 runs (98 atoms): 382 to 597 s each on 16 vCPUs (AMD EPYC, Intel Xeon).", "r²SCAN+rVV10 elastic constants in VASP, 6 runs (98 to 103 atoms): 382 to 869 s each on 16 vCPUs (AMD EPYC, Intel Xeon).", "HSE06 levels in VASP, 4 runs (98 atoms): 122 to 173 s each on 16 vCPUs (AMD EPYC, Intel Xeon).", "r²SCAN optical spectrum in VASP, 4 runs (98 atoms): 388 to 947 s each on 16 vCPUs (AMD EPYC, Intel Xeon)."]}